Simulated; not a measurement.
{"formula": "Ni3V2Se8", "space_group": "Pbam", "property": "band gap", "method": {"name": "HSE06, without phonons or spin–orbit coupling, but for the values that name the coupling", "program": "dft", "known_error": "In our tests on eight compounds of Cr, Fe, Co or Ni without moments, HSE06's gap was always wider than the measured one, by 0.5 to 2.3 eV, about as much as it lay above plain r²SCAN's."}, "notes": ["Coordinates of k are in the reciprocal axes of the conventional cell."], "structure": {"cell": {"a": 10.497, "b": 14.609, "c": 3.408}, "sites": [["Ni", "2a", 0, 0, 0], ["Ni", "4g", 0.1419, 0.2716, 0], ["V", "4h", 0.1941, 0.8736, 0.5], ["Se", "4g", 0.0239, 0.8434, 0], ["Se", "4g", 0.2187, 0.9972, 0], ["Se", "4h", 0.0732, 0.3687, 0.5], ["Se", "4h", 0.2329, 0.7101, 0.5]], "relaxed_in": "r²SCAN", "starting_structure": "a guess, made by putting other elements into another crystal's structure, and relaxing or resizing it with learned potentials"}, "values": {"band_gap_eV": 0.63, "gap_type": "indirect", "valence_top_at": "zone-boundary point k = (0.5, 0, 0)", "conduction_bottom_at": "Γ", "least_direct_gap_eV": 0.8, "least_direct_gap_at": "Γ", "band_gap_with_spin_orbit_eV": 0.61}, "ground_state": {"method": "r²SCAN", "program": "dft", "energy_above_hull_meV_per_atom": 0, "band_gap_eV": 0.37, "magnetic_order": "none"}, "notes_on_the_results": {"notes": ["At their nearest, the two edges' k-points lie 0.30 Å⁻¹ apart.", "The gap with spin–orbit coupling is HSE06's, less the 0.02 eV that the coupling takes from the gap in r²SCAN on this structure."]}, "run_times": {"this_property": ["HSE06 single point with band energies (26 atoms, 32 k-points, bands at 10 k-points): 2.1 min on 32 vCPUs (Intel Xeon).", "HSE06 single point (26 atoms, 32 k-points): 72 s on 32 vCPUs (Intel Xeon).", "r²SCAN+SOC single point with band energies (26 atoms, 32 k-points, with a search for the band edges over many further k-points): 84 s on 16 vCPUs (Intel Xeon).", "Together these used 2.1 vCPU-hours.", "Of these, the runs added for a study of the band edges with spin–orbit coupling (methods run: r²SCAN+SOC) used 22 vCPU-minutes.", "A calculation may also rest on runs that weren't added for it."]}}